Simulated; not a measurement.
{"formula": "CuVO3F", "space_group": "P-1", "property": "magnetic ground state among collinear orders", "method": {"name": "r²SCAN", "program": "dft", "known_error": "On insulators without a U in our tests, it told rightly whether a magnet has a net moment or is an antiferromagnet in 124 of 135, missed measured ordered moments by 0.4 μB on average, and gave an order to 9 of 22 that really have none. Its competing phases and elements may have used one too. Put on one zero, their energies agreed within 0.13 meV per atom in nine of ten, but about one magnetic run in fifty ended in another state."}, "notes": ["The moments are spins alone, and a site's is that within a sphere whose radius is about 0.4 of its atom's shortest bond.", "A label such as O2 counts that element's sites, in the structure's order."], "caution": "Some of these results are doubtful; see the notes after them.", "structure": {"cell": {"a": 3.514, "b": 6.377, "c": 6.368, "alpha": 67.47, "beta": 87.75, "gamma": 83.04}, "sites": [["Cu", "2i", 0.2161, 0.3448, 0.2054], ["V", "2i", 0.2419, 0.1676, 0.7871], ["O", "2i", 0.1869, 0.3941, 0.887], ["O", "2i", 0.2224, 0.3075, 0.513], ["O", "2i", 0.2527, 0.9157, 0.1448], ["F", "2i", 0.312, 0.8576, 0.7415]], "relaxed_in": "r²SCAN", "starting_structure": "a calculated one from the Open Quantum Materials Database"}, "values": {"magnetic_order": "antiferromagnetic", "kind_of_order_is_decided_in_this_method": true, "net_moment_μB_per_formula_unit": 0.0, "site_moments_μB": {"Cu": [0.68, -0.68], "O2": [0.05, -0.05], "F": [0.05, -0.05]}, "list_of_orders": [{"order": "the ground state's order (spins opposed in all of the Cu–Cu pairs at 2.92 Å, all at 3.35 Å, all at 4.84 Å and all at 4.99 Å)", "energy_meV_per_magnetic_atom": -4.8}, {"order": "spins opposed in all of the Cu–Cu pairs at 2.92 Å, none at 3.35 Å, all at 4.84 Å and all at 4.99 Å", "energy_meV_per_magnetic_atom": -4.1}, {"order": "spins opposed in none of the Cu–Cu pairs at 2.92 Å, none at 3.35 Å, none at 4.84 Å and all at 4.99 Å", "energy_meV_per_magnetic_atom": -3.6}, {"order": "spins opposed in all of the Cu–Cu pairs at 2.92 Å, all at 3.35 Å, none at 4.84 Å and all at 4.99 Å", "energy_meV_per_magnetic_atom": -3.6}, {"order": "parallel spins", "energy_meV_per_magnetic_atom": 0}]}, "ground_state": {"method": "r²SCAN", "program": "dft", "energy_above_hull_meV_per_atom": 0}, "notes_on_the_results": {"notes": ["By their coarse meshes of k-points, the list's energies can be several meV off.", "Spins are opposed in all of the Cu–Cu pairs at 2.95 Å and in all at 3.37 Å. The spins form alternating (001) layers, 2.4 to 3.5 Å apart.", "This is the lowest state found from 17 collinear starts. The list's distances and energies, per Cu, are from rougher runs with fewer k-points, on the structure relaxed from parallel spins. With the two compared states relaxed and with the full k-points, this state lies 5.8 meV per Cu below parallel spins. The list leaves out further states, from −2.7 up.", "Without a U, the gap in r²SCAN of a compound with moments on an open d shell can be several times too narrow."]}}